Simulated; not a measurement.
{"step": "MoBr3* → MoBr2* + Br*", "face": "hexagonal MoSi₂(10-11)", "about": "Part of a network of reactions for the thermal atomic layer deposition of MoSi2 on itself. The slab was cut from the crystal at rev-vdW-DF2's lattice (a = 4.612, c = 6.600 Å), and is 6.8 Å thick, with its lowest 45% of atoms held and Si outermost. In rev-vdW-DF2 it had the lowest surface energy, by only 0.7%, of 24 endings of 6 low-index faces that aren't polar, each in its smallest cell, at chemical potentials midway between those of the film's equilibria with its two neighbouring solids. In rev-vdW-DF2's tests of this slab with Cl, CO and an adatom, a finer k-mesh than the energies' moved an energy of adsorption by up to 0.02 eV (1.5%), a wider cell (where the site was the same) by 0.02 eV (1.3%), and more held layers by 0.03 eV (2.0%), where the percentages are of those energies' mean size. The solid MoSi2 of a cycle's reactions is the usual form, against which this one's static energy is +0.028 eV an atom in rev-vdW-DF2. The film is taken to be this form of the crystal, though it may grow in another, or be amorphous.", "method": "Plane-wave PAW DFT in our DFT code. rev-vdW-DF2 made the structures and vibrations, from starts that learned potentials proposed, and r²SCAN+rVV10, optB88-vdW and RPBE are single points on those structures. optB88-vdW is close kin to rev-vdW-DF2, so their agreement shows little, and RPBE has no dispersion, so it binds large fragments too weakly. A star marks what is adsorbed. Each fragment is alone in its cell on a clean face, where a film that grows is crowded and rough. Energies are electronic, with no zero-point energy unless they say so. The slab is Mo18Si42, with its lowest 27 atoms held, in a cell of 1.07 nm² by 22.5 Å, with a dipole correction. Its k-mesh is 2×2 shifted for structures and 3×3 for energies, which are extrapolated from a Gaussian smearing of 0.2 eV. Each energy had a search for lower electronic states. rev-vdW-DF2's also tested for a magnet, and the other methods have spin only where it found one. Wavenumbers are with the slab held still, so by the reduced mass the stretch of a bond to one of its atoms is too low, by up to about half where that atom is much the lighter. Reactants and products are each at their lowest found, and apart, from runs that aren't among those timed here. Atoms count as bonded within 1.22 times the sum of their covalent radii plus 0.1 Å, and hollows of different stacking aren't told apart.", "search": "The learned potential PET-MAD began 18 scans and 40 guesses with the bonds half made, and refined the lowest, which it also tried at 24 other places. Another learned potential climbed from 32 copies of the lowest tops. DFT tried 4 of the lowest paths, and a lower one may exist. Moves between sites and conformers are taken to be faster than the step. One calculator jumped between all these structures, which is the likely cause of any warning on its trajectory's energy.", "known_errors": ["Against 15 barriers of small molecules on Ru, Rh, Ir and NiAl, derived from measurements (three are those of functionals that match molecular beams, one of them RPBE), the mean absolute error was 0.41 eV (46% of the mean size) in rev-vdW-DF2, 0.50 (55%) in r²SCAN+rVV10, 0.35 (39%) in optB88-vdW and 0.16 (18%) in RPBE. On average rev-vdW-DF2 put the 7 from the gas 0.56 eV (77%) too low, the 5 splittings on the surface 0.29 eV (31%) too low and the 3 recombinations 0.28 eV (22%) too high. In rev-vdW-DF2, 29 differences between them of over 0.2 eV (0.87 on average) were 58% off, and 86% had the right sign. So rev-vdW-DF2 missed our pass mark (0.2 eV and 25%, with differences under 50% off and 85% right in sign). RPBE met it. Trends between faces are barely tested. No measured case had a halogen, a precursor or a large ligand, or was on Mo or a silicide.", "In all 26 whole reactions that were checked against tabulated enthalpies (of metal halides, carbonyls and RuO₄), all four methods put the way from the gaseous precursor to the film too far uphill, by a mean 1.6 to 1.9 eV a molecule (47% to 57% of the mean size). Their spread doesn't show this error, and how it's shared among the steps is unknown.", "A random 162 steps were searched again on PET-MAD alone, about three times as hard and from another seed. In rev-vdW-DF2 its top was over 0.1 eV lower (about 14% of a typical barrier) in 24, and that much higher in 11. Only 10 of the lower ones were converged saddles that lead to the products, and those were at most 0.5 eV lower.", "As a test of the program alone, VASP made r²SCAN+rVV10 single points on the same structures for 1099 steps of smaller fragments without spin. Its barriers differed from our DFT code's by a mean 0.004 eV (0.6% of their mean size), and by at most 0.03."], "outcome": "The top is a saddle that was converged on DFT's forces, with a negative curvature along its mode. DFT relaxations from its two sides gave the structures before and after it. Those could stop at 0.05 eV/Å, so either may be a shelf and no true minimum.", "top_above_the_reactants_eV": {"rev-vdW-DF2": 0.39, "r²SCAN+rVV10": 0.39, "optB88-vdW": 0.45, "RPBE": 0.25, "range": "0.20 eV, 54% of their mean size (0.06 eV without RPBE)"}, "reaction_energy_eV": {"rev-vdW-DF2": -0.47, "r²SCAN+rVV10": -0.62, "optB88-vdW": -0.42, "RPBE": -0.57, "range": "0.20 eV, 38% of their mean size (0.20 eV without RPBE)", "signs": "agree"}, "rates": {"about": "By transition-state theory, at kT/h over the highest in free energy of the top and the two sides, with no tunnelling, diffusion or count of equivalent paths. Where two fragments meet, a constant is per site, and is to be multiplied by both coverages. The adsorbate's atoms vibrate harmonically on a rigid slab, with imaginary modes and those under 50 cm⁻¹ raised to that, which understates the entropy of what is loosely bound.", "°C": [200, 300, 400], "forward": {"rev-vdW-DF2_zero_point_change_to_the_top_eV": -0.01, "rev-vdW-DF2_prefactor_over_the_top_at_300_°C_per_s": "4.2e+12", "log10_rate_constant_per_s": {"rev-vdW-DF2": [8.5, 9.2, 9.8], "r²SCAN+rVV10": [8.6, 9.3, 9.8], "optB88-vdW": [7.9, 8.8, 9.3], "RPBE": [10.0, 10.5, 10.8], "range": [2.1, 1.7, 1.5], "range_without_RPBE": [0.7, 0.5, 0.5]}}, "backward": {"rev-vdW-DF2_zero_point_change_to_the_top_eV": -0.01, "rev-vdW-DF2_prefactor_over_the_top_at_300_°C_per_s": "4.1e+12", "log10_rate_constant_per_s": {"rev-vdW-DF2": [3.5, 5.1, 6.3], "r²SCAN+rVV10": [2.0, 3.9, 5.2], "optB88-vdW": [3.5, 5.1, 6.2], "RPBE": [3.9, 5.4, 6.5], "range": [1.9, 1.5, 1.3], "range_without_RPBE": [1.5, 1.2, 1.1]}}}, "in_rev-vdW-DF2": {"apart": {"MoBr3*": "Mo to 2 Mo and 3 Si; Br to 1 Mo and 2 Si; Br to 1 Si", "MoBr2*": "Mo to 2 Mo and 3 Si; Br to 1 Si", "Br*": "Br to 1 Mo and 1 Si"}, "along_the_path": {"before": {"eV_against_the_top_on_the_structures_mesh": -0.26, "parting_Mo1–Br2_Å": 2.61, "bonded": "Mo to 2 Mo and 3 Si; Br to 1 Mo; Br to 1 Si"}, "top": {"eV_against_the_top_on_the_structures_mesh": 0.0, "parting_Mo1–Br2_Å": 3.52, "bonded": "Mo to 2 Mo and 3 Si; Br to 1 Mo and 1 Si; Br to 1 Si"}, "after": {"eV_against_the_top_on_the_structures_mesh": -0.42, "parting_Mo1–Br2_Å": 4.71, "bonded": "Mo to 2 Mo and 3 Si; Br to 1 Si (×2)"}}, "at_the_top": {"bonds_to_the_slab_Å": {"Mo1–Si(s)": [2.3, 2.35, 2.45], "Mo1–Mo(s)": [2.77, 3.4], "Br2–Si(s)": [2.42], "Br2–Mo(s)": [3.13], "Br4–Si(s)": [2.37]}, "own_bonds_Å": {"Mo1–Br3": 2.48, "Mo1–Br4": 2.92}, "bader_charge_e": -1.11, "bader_charges_e": {"Mo1": 0.41, "Br2": -0.51, "Br3": -0.48, "Br4": -0.53}, "work_function_eV": {"clean": 5.07, "with_it": 5.31}, "d_band_centre_of_the_bonded_atoms_when_clean_eV": -0.2, "largest_move_of_a_slab_atom_Å": 0.54, "wavenumbers_cm-1": "37i 41 48 53 66 74 126 139 167 185 228 285", "structure_Å": "Mo1 0.00 0.00 0.87; Br2 3.32 -0.90 1.63; Br3 -0.07 -0.44 3.32; Br4 1.03 2.53 1.91; Mo(s) -1.00 -0.85 -2.27; Mo(s) 1.89 -0.38 -1.11; Si(s) -0.06 1.39 -1.14; Si(s) -2.21 0.13 0.08; Si(s) -0.46 -2.13 0.11; Si(s) 4.37 -1.12 -0.54; Si(s) 1.04 3.68 -0.17"}}, "doubts": ["Some of these results are doubtful; see the notes after them."], "notes_on_the_results": {"doubts": ["MoBr3* moves an atom of the slab by 1.16 Å, so it doesn't simply lie on the face as that was cut.", "Br* moves an atom of the slab by 0.8 Å, so it doesn't simply lie on the face as that was cut."]}, "run_times": ["a search for a fragment's poses with the learned potential PET-MAD (64 atoms): 421 s on 16 vCPUs (AMD EPYC).", "a search for a step's saddles with the learned potential PET-MAD (64 atoms): 824 s on 16 vCPUs (AMD EPYC).", "rev-vdW-DF2 search for a saddle and its ends in our DFT code, with the learned potential PET-MAD choosing the steps, 2 runs (64 atoms): 228 to 557 s each on 16 vCPUs (AMD EPYC).", "rev-vdW-DF2 relaxation of a slab in our DFT code (60 atoms): 35 s on 16 vCPUs (Intel Xeon).", "rev-vdW-DF2 single point on a slab in our DFT code, with a search for lower electronic states, 3 runs (60 to 64 atoms): 17 to 273 s each on 16 vCPUs (AMD EPYC, Intel Xeon).", "r²SCAN+rVV10 single point on a slab in our DFT code, with a search for lower electronic states, 2 runs (60 to 64 atoms): 61 to 108 s each on 16 vCPUs (AMD EPYC, Intel Xeon).", "optB88-vdW single point on a slab in our DFT code, with a search for lower electronic states, 2 runs (60 to 64 atoms): 51 to 101 s each on 16 vCPUs (Intel Xeon).", "RPBE single point on a slab in our DFT code, with a search for lower electronic states, 2 runs (60 to 64 atoms): 34 to 38 s each on 16 vCPUs (Intel Xeon).", "searches for saddles and their ends with a learned potential, and not DFT (64 atoms): 30 s on one shared H100.", "rev-vdW-DF2 force constants of an adsorbate by finite differences in our DFT code (64 atoms): 252 s on 16 vCPUs (AMD EPYC)."]}